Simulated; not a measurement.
{"formula": "Sr2NiPaO6", "space_group": "C2/m", "property": "orbital make-up of the electronic states", "method": {"name": "r²SCAN+U (U = 2.4 eV on Ni), with Löwdin's projections of the states", "program": "our DFT code", "known_error": "In our tests on eleven compounds of Cr to Ni, VASP's U, which acts on other orbitals than our DFT code's, gave the d states 1 to 9 points more of the valence edge, in one made the lowest empty state another band's, and moved the d states' centre up by up to 0.4 eV and the anion's p down by up to 0.6 in the five where those were compared, while another choice of orbitals often changes a share by 10 to 60% of itself."}, "notes": ["Our DFT code projects the states on free atoms' orbitals, made orthogonal by Löwdin's method, and our own script averages over energy, so counts and shares are approximate.", "A shell's centre is the mean energy of the middle 80% of its filled states, over all its element's atoms, and its marks are the means around their 10% and 90% points. Its count includes its share of the bonds, so a formally empty shell has one too.", "What a shell has below the lowest energy that is counted, as in the 2s bands of N, O and F, is left out, so its count can be short.", "Energies are from the valence-band top, and states are counted down to −12 eV. A shell may have gaps between its marks, so its centre is a mean and needn't be a level. Weight in a distant band can pull a mark far out, and the centre too.", "The U lowers the filled states of the shell that it acts on and raises the empty ones, so these figures depend on its size.", "In reality the 5f states of Pa are much changed by spin–orbit coupling and by correlation, which are left out, so their figures are only a rough guide.", "The shares of the highest filled and the lowest empty state are means over any states that are degenerate with them. Those within 0.3 eV can differ, since a flatter band nearby can outweigh that state.", "The rest of the states lies in shells that aren't named, such as most elements' outer s, or in no orbital, as between the atoms. Most metals' empty p shells aren't projected on, so their neighbours' counts and shares take in part of that weight.", "The empty d shell of Sr is projected on for the shares, and not for the counts.", "The d shells of Sr and Pa are wide enough to take in part of the neighbours' states, so their weight in the filled states can be too high.", "The remaining notes are on the crystal's structure and ground state.", "Few compounds of Pa have been made, so a missing competing phase is likelier than usual.", "In our tests on oxides, the gap in r²SCAN with a U missed measured ones by 0.5 eV on average, and was about as often too wide as too narrow.", "r²SCAN+U can choose the wrong magnetic order, or give one to a crystal that really has none."], "caution": "The crystal's structure or ground state is in some doubt; see the notes after the results.", "structure": {"cell": {"a": 10.002, "b": 5.636, "c": 5.742, "beta": 122.85}, "sites": [["Sr", "4i", 0.2569, 0, 0.7711], ["Ni", "2a", 0, 0, 0], ["Pa", "2d", 0, 0.5, 0.5], ["O", "4i", 0.2534, 0, 0.327], ["O", "8j", 0.0396, 0.236, 0.8079]], "relaxed_in": "r²SCAN+U (U = 2.4 eV on Ni)", "starting_structure": "a calculated one from the Alexandria database"}, "values": {"filled_shells": {"Ni 3d": {"electrons_per_atom": 8.0, "centre_eV": -3.65, "lower_mark_eV": -5.3, "upper_mark_eV": -1.5}, "Pa 6d": {"electrons_per_atom": 1.7, "centre_eV": -3.63, "lower_mark_eV": -5.1, "upper_mark_eV": -2.4}, "Pa 5f": {"electrons_per_atom": 1.6, "centre_eV": -2.4, "lower_mark_eV": -4.0, "upper_mark_eV": -1.2}, "O 2p": {"electrons_per_atom": 4.9, "centre_eV": -2.7, "lower_mark_eV": -4.8, "upper_mark_eV": -1.2}}, "shares_within_0.3_eV_of_the_valence_band_top_percent": {"O 2p": 66, "Ni 3d": 14, "Pa 5f": 11, "Sr 4d": 1, "the rest": 7}, "shares_within_0.3_eV_of_the_conduction_band_bottom_percent": {"O 2p": 43, "Ni 3d": 42, "Pa 6d": 4, "Pa 5f": 4, "the rest": 7}, "shares_of_the_highest_filled_state_percent": {"O 2p": 66, "Ni 3d": 13, "Pa 5f": 12, "Sr 4d": 1, "the rest": 8}, "shares_of_the_lowest_empty_state_percent": {"Ni 3d": 47, "O 2p": 40, "Pa 6d": 6, "the rest": 7}, "other_spins_edge_below_the_valence_band_top_eV": 0.63, "other_spins_edge_above_the_conduction_band_bottom_eV": 1.93, "top_and_bottom_have_opposite_spins": false}, "ground_state": {"method": "r²SCAN+U", "program": "our DFT code", "energy_above_hull_meV_per_atom": 53, "magnetic_order": "ferromagnetic", "kind_of_order_is_decided_in_this_method": false}, "notes_on_the_results": {"notes": ["The remaining notes are on the crystal's structure and ground state.", "The magnetic order is undecided, since the lowest states are too close to rank with confidence.", "The gap depends on the order: in r²SCAN+U and on the same k-points, another state, with opposed spins and no net moment, has a gap that is 0.18 eV wider.", "The electrons with a U may settle in several states, and this is the lowest that a search found in this cell."]}, "run_times": {"this_property": ["Our DFT code, r²SCAN+U single point with density of states, 2 runs (10 atoms, 294 k-points, 2,028-point k-mesh for the density of states, spin-polarised): 1.9 to 2.0 min each on 16 vCPUs (Intel Xeon).", "Of these, the runs added for the analysis of the shells (methods run: r²SCAN+U) used 31 vCPU-minutes.", "Of these, the runs added for the analysis of the band edges (methods run: r²SCAN+U) used 33 vCPU-minutes.", "A calculation may also rest on runs that weren't added for it."]}}